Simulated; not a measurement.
{"formula": "SbS2", "space_group": "C2/m", "property": "point defect", "of": {"defect": "Sb vacancy", "site": ["Sb", "4i", 0.1174, 0, 0.4148]}, "method": {"name": "HSE06 supercell at one k-point, with the atoms held where r²SCAN+rVV10 left them after a search in PBEsol, and corrected for its size", "program": "VASP 6.6.1, with our DFT code for the band gap and the permittivities, and pydefect 0.10.1 for the correction"}, "notes": ["Only the nearest neighbours are listed, so longer bonds may be left out.", "The remaining notes are on the crystal's structure and ground state.", "The gap in r²SCAN+rVV10 is typically 20 to 30% too narrow, by our tests."], "values": {"host_band_gap_eV": 1.72, "stable_charges": [1, -1], "transition_levels": [{"charges": "+1/-1", "above_valence_band_eV": 0.67, "below_conduction_band_eV": 1.05}]}, "structure": {"cell": {"a": 15.302, "b": 3.91, "c": 11.586, "beta": 124.03}, "sites": [["Sb", "4i", 0.1174, 0, 0.4148], ["Sb", "4i", 0.1868, 0, 0.0783], ["S", "4i", 0.168, 0, 0.8527], ["S", "4i", 0.2874, 0, 0.6442], ["S", "4i", 0.4187, 0, 0.4486], ["S", "4i", 0.4686, 0, 0.0597]], "relaxed_in": "r²SCAN+rVV10", "starting_structure": "a calculated one from the Open Quantum Materials Database"}, "ground_state": {"method": "r²SCAN+rVV10", "program": "our DFT code", "energy_above_hull_meV_per_atom": 7, "magnetic_order": "none"}, "notes_on_the_results": {"notes": ["Charges from +3 to −1 were calculated, in a supercell of 48 atoms whose images lie 9.6 Å apart. There, at one mean-value k-point, away from Γ, VASP relaxed 17 defect structures with PBEsol, and then, with r²SCAN+rVV10, the best at each charge that the defect held. A relaxation stops, often at its first step in the second functional, once it is predicted to gain under 4 meV more in the first or 8 meV in the second, and that gain is counted. One that runs out of steps may have up to 50 meV left. The size correction (after Kumagai and Oba) uses a static permittivity taken as 9 to over 200 by axis. In our DFT code's perturbation theory with r²SCAN a polar vibration is too near zero in frequency to fix the permittivity, and that vibration is taken as real and very soft. Of two sites it is on the one that is lowest at a charge of +1, by 0.35 eV in PBEsol. Its other charges were started only there, and on another site its levels may differ.", "VASP then ran HSE06 on four of the defect's structures and on the perfect cell, with the atoms held. Those are the states that were stable in r²SCAN or might become so, and the hybrid hasn't tested any other charge. The valence-band top is the perfect cell's highest level, moved by r²SCAN's step from its k-point to the true top, and the gap of 1.7 eV is HSE06's by our DFT code. These values leave out spin–orbit coupling, which narrows the ground state's gap by 0.03 eV.", "As the Fermi level rises through the gap, the defect's charge goes from +1 to −1. (+1/−1) lies 0.67 eV above the valence-band top and 1.05 eV below the conduction-band bottom. It takes more than one electron at once (negative U), and there the charge 0 lies 0.38 eV higher.", "Counting from the valence-band top, the study from r²SCAN+rVV10's energies, in the same gap, has (+1/−1) at 0.61 eV.", "At a charge of +1, one S atom nearby moves 2.1 Å, into the empty site, and then has 2 S at 2.10 Å. At a charge of −1, one S atom nearby moves 1.2 Å, and then has 1 S at 2.03 Å, while one other S atom moves 0.6 Å towards the site."], "on_the_method": {"known_error": "This sort of defect wasn't checked systematically, but donors' levels deeper than 0.1 eV were 0.3 eV from measured ones on average, and anion vacancies' 0.5 eV."}}, "run_times": {"this_property": ["Our DFT code, r²SCAN single point, 2 runs (12 atoms): 7 s (36 k-points) and 11 s (144 k-points) on 4 vCPUs (AMD EPYC).", "Our DFT code, r²SCAN single point with band energies (12 atoms, 36 k-points, bands at 99 k-points): 7 s on 16 vCPUs (AMD EPYC).", "Our DFT code, r²SCAN single point with band energies, 3 runs (12 atoms, 36 k-points): from 12 s (bands at 29 k-points) to 15 s (bands at 49 k-points) on 4 vCPUs (AMD EPYC), summing to 41 s.", "Our DFT code, HSE06 single point with band energies (12 atoms, 54 k-points, bands at 5 k-points): 75 s on 16 vCPUs (AMD EPYC).", "Our DFT code, r²SCAN single point with band energies (12 atoms, 81 k-points, bands at 4 k-points): 8 s on 4 vCPUs (AMD EPYC).", "Our DFT code, r²SCAN DFPT Γ-point phonons, permittivity and Born charges with their ground state (12 atoms, 54 k-points, further k-points of its own for the field's response): 2.3 min on 4 vCPUs (AMD EPYC).", "Our DFT code, r²SCAN DFPT Γ-point phonons with their ground state (12 atoms, 216 k-points): 6 s on one H100 GPU.", "pydefect, finite-size charge corrections, 45 runs: 2 to 4 s each on 4 vCPUs, summing to 1.8 min.", "Its runs, timed or not, include those on the perfect crystal, and the semilocal search for the defect's structures."]}}